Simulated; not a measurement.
{"formula": "ZrRh3", "space_group": "Pm-3m", "property": "the elastic constants, and the bulk, shear and Young's moduli, in a hybrid", "method": {"name": "small strains in a hybrid, starting from the crystal as relaxed in B3LYP", "program": "dft", "run_in": "B3LYP", "as_run": ["The DFT code strained the relaxed crystal in B3LYP. Its stresses are corrected for a coarse k-mesh by runs of r²SCAN. r²SCAN has next to no gap there, so that correction is rough. With unscreened exchange a metal's shear constants may be further off."], "in_general": "The crystal is strained slightly along each independent direction, in the hybrid that relaxed it and its own magnetic order. Each cell's atoms are relaxed on a coarse k-mesh, and r²SCAN's change of stress on a fine one corrects for that, except in a magnetic or correlated insulator, or where a strain nearly closes r²SCAN's gap. The moduli are Hill's means at 0 K. The DFT code relaxes the crystal and each strained cell's atoms, and gives the stresses. Our own scripts combine them and fit the constants.", "caveats": ["Those differ slightly, which adds to the error of any difference between the runs, and can by itself fail a check."]}, "caution": "Some of these results are doubtful; see the notes after them.", "structure": {"cell": {"a": 3.97}, "sites": [["Zr", "1a", 0, 0, 0], ["Rh", "3c", 0, 0.5, 0.5]], "relaxed_in": "B3LYP", "starting_structure": "a measured one from the Crystallography Open Database"}, "values": {"bulk_modulus_in_GPa": 211, "shear_modulus_in_GPa": 115, "Young's_modulus_in_GPa": 292}, "notes_on_the_results": {"notes": ["The DFT code strained the relaxed crystal in B3LYP. Its stresses are corrected for a coarse k-mesh by runs of r²SCAN. r²SCAN has next to no gap there, so that correction is rough. With unscreened exchange a metal's shear constants may be further off.", "Elastic constants in GPa (atoms relaxed under strains of about 2%): C₁₁ = 331, C₁₂ = 152, C₄₄ = 136.", "A polycrystal, by Hill's mean: bulk modulus 211 GPa, shear modulus 115 GPa, Young's modulus 292 GPa, Poisson's ratio 0.27.", "With 686 k-points on the coarse mesh in place of 500, the bulk and shear moduli are 212 and 113 GPa, and single strains' stiffnesses move by up to 3%.", "Held at the hybrid's lattice and not its own, and with its atoms relaxed, r²SCAN gives a bulk modulus of 199 GPa and a shear modulus of 109 GPa."], "on_the_method": {"caveats": ["With 686 k-points on the coarse mesh in place of 500, the bulk and shear moduli are 212 and 113 GPa, and single strains' stiffnesses move by up to 3%."]}}, "run_times": {"this_calculation": ["r²SCAN relaxation in a fixed cell for the elastic constants, 3 runs (4 atoms, 19×19×19 k-mesh, 1 step): 4 to 19 s each on 16 vCPUs (AMD EPYC), summing to 38 s.", "B3LYP relaxation in a fixed cell for the elastic constants, 2 runs (4 atoms, 500 k-points, 1 step): 33 to 40 s each on 16 vCPUs (AMD EPYC).", "r²SCAN single point for the elastic constants, 4 runs (4 atoms): from 5 s (500 k-points) to 5 s (686 k-points) on 4 vCPUs (AMD EPYC), summing to 20 s.", "r²SCAN single point for the elastic constants, 2 runs (4 atoms, 19×19×19 k-mesh): 11 s each on 16 vCPUs (AMD EPYC).", "B3LYP single point for the elastic constants, 2 runs (4 atoms, 686 k-points): 50 to 53 s each on 16 vCPUs (AMD EPYC).", "Together these used 64 vCPU-minutes."]}}